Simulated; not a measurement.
{"formula": "Yb5Co4Si14", "space_group": "P2_1/c", "property": "orbital make-up of the electronic states", "method": {"name": "r²SCAN, with Löwdin's projections of the states", "program": "our DFT code", "known_error": "In our tests on 61 crystals, our DFT code and VASP agreed within 0.05 eV on a centre and 1 point on a share nine times in ten, but another choice of orbitals often changes a share by 10 to 60% of itself, and typically moves a centre by 0.1 eV, or by 0.3 for an early metal's d and 0.7 for a metal's p."}, "notes": ["Our DFT code projects the states on free atoms' orbitals, made orthogonal by Löwdin's method, and our own script averages over energy, so counts and shares are approximate.", "A shell's centre is the mean energy of the middle 80% of its filled states, over all its element's atoms, and its marks are the means around their 10% and 90% points. Its count includes its share of the bonds, so a formally empty shell has one too.", "Energies are from the Fermi level, and states are counted down to −12 eV, or −17 for Yb 5d and Si 3p. A shell may have gaps between its marks, so its centre is a mean and needn't be a level. Weight in a distant band can pull a mark far out, and the centre too.", "Densities of states are of both spins, and are converged to about 5%, except beside narrow peaks and in dips. Those at the Fermi level are averaged over about 0.1 eV, so beside a steep edge they take in its tail.", "The rest of the states lies in shells that aren't named, such as most elements' outer s, or in no orbital, as between the atoms. Most metals' empty p shells aren't projected on, so their neighbours' counts and shares take in part of that weight.", "The d shell of Yb is wide enough to take in part of the neighbours' states, so its weight in the filled states and at the Fermi level can be too high.", "These states are calculated without spin–orbit coupling, which would split Yb 4f.", "The remaining notes are on the crystal's structure and ground state.", "r²SCAN binds trivalent Yb too weakly, by about 0.6 eV for each Yb atom beyond its usual error, and divalent YbCl₂ by 0.4, in our tests against measurement. It also puts Yb's filled 4f levels too high, which narrows the gap of a compound of divalent Yb or closes it. r²SCAN puts the magnetic metals Cr, Fe and Co too low in energy beside many of their compounds, so one that has been made can seem unstable, most of all where that element is among its competing phases."], "caution": "The crystal's structure or ground state is in some doubt; see the notes after the results.", "values": {"filled_shells": {"Yb 5d": {"electrons_per_atom": 2.3, "centre_eV": -4.01, "lower_mark_eV": -9.7, "upper_mark_eV": -0.7}, "Yb 4f": {"electrons_per_atom": 13.6, "centre_eV": -0.56, "lower_mark_eV": -0.9, "upper_mark_eV": -0.2}, "Co 3d": {"electrons_per_atom": 8.0, "centre_eV": -2.19, "lower_mark_eV": -4.0, "upper_mark_eV": -0.9}, "Si 3p": {"electrons_per_atom": 2.7, "centre_eV": -3.67, "lower_mark_eV": -8.3, "upper_mark_eV": -1.0}}, "states_at_the_fermi_level_per_eV_per_atom": 0.73, "mean_states_per_eV_per_atom_in_ranges_from_the_fermi_level": {"−1.5 to 0 eV": 2.46, "−0.3 to 0 eV": 1.72, "0 to 0.3 eV": 0.53, "0 to 1.5 eV": 0.33}, "shares_at_the_fermi_level_percent": {"Yb 4f": 66, "Si 3p": 12, "Co 3d": 11, "Yb 5d": 8, "the rest": 3}, "states_at_the_fermi_level_per_eV_per_atom_of_its_element": {"Yb 5d": 0.27, "Yb 4f": 2.23, "Co 3d": 0.48, "Si 3p": 0.14}}, "structure": {"cell": {"a": 12.44, "b": 7.766, "c": 7.667, "beta": 98.47}, "sites": [["Yb", "2a", 0, 0, 0], ["Yb", "4e", 0.3612, 0.2455, 0.3427], ["Yb", "4e", 0.3617, 0.7489, 0.3374], ["Co", "4e", 0.0004, 0.6252, 0.872], ["Co", "4e", 0.2477, 1, 0.0589], ["Si", "4e", 0.0001, 0.1659, 0.3356], ["Si", "4e", 0.1734, 0.2279, 0.5499], ["Si", "4e", 0.174, 0.5074, 0.8149], ["Si", "4e", 0.1737, 0.7276, 0.0349], ["Si", "4e", 0.1741, 0.0073, 0.7685], ["Si", "4e", 0.4495, 0.4993, 0.1168], ["Si", "4e", 0.4363, 0.5005, 0.6065]], "relaxed_in": "r²SCAN", "starting_structure": "a measured one from the Crystallography Open Database"}, "ground_state": {"method": "r²SCAN", "program": "our DFT code", "energy_above_hull_meV_per_atom": 29, "magnetic_order": "ferrimagnetic", "kind_of_order_is_decided_in_this_method": false}, "notes_on_the_results": {"notes": ["Within 1.5 eV of the Fermi level the density of states, per eV and atom and averaged over about 0.1 eV, is highest (6.00) at −0.65 eV. It stays above half of that from −0.78 to −0.28 eV. Within 1.5 eV of the Fermi level it is lowest (0.20) at +0.90 eV.", "The remaining notes are on the crystal's structure and ground state.", "The magnetic order is undecided, since the lowest states are too close to rank with confidence. DFT often gives a metal weak moments that the real one lacks, so this one's may not be real."]}, "run_times": {"this_property": ["Our DFT code, r²SCAN single point with density of states, with its SCF unconverged (92 atoms, 75 k-points, 243-point k-mesh for the density of states, spin-polarised): 58 min on 32 vCPUs (AMD EPYC).", "Our DFT code, r²SCAN single point with density of states, out of memory (92 atoms, 75 k-points, 243-point k-mesh for the density of states, spin-polarised): 5 s on 32 vCPUs (AMD EPYC).", "Our DFT code, r²SCAN single point with density of states (92 atoms, 75 k-points, 243-point k-mesh for the density of states, spin-polarised): 75 min on 32 vCPUs (AMD EPYC).", "Together these used 71 vCPU-hours."]}}